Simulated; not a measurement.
{"material": "Al3Lu", "structure_type": "L12", "space_group": "Pm-3m (221)", "method": "Plane-wave PAW DFT, on a perfect, fully ordered crystal. r²SCAN, PBEsol and RPBE each relaxed it at 0 K within its space group, and searched its primitive cell for a lower electronic or magnetic state. Each keeps its own lattice. The main method is r²SCAN, whose lattice and moments any further method takes, with no such search. Spin–orbit coupling is left out unless it's named. Each film or square line is a flawless single crystal at 295 K, with the bulk's bands, and with walls that are assumed to scatter every electron diffusely. Grain boundaries, liners, surface states and confinement are left out, so the narrowest widths only show that model's limit. It's solved in the relaxation-time approximation, in which each state takes the transport time of the nearest patch of the Fermi surface in the bulk's full Boltzmann solution for scattering by phonons. A mean is over 192 evenly spread orientations, as for long grains in series.", "lab_check": "This model passed its lab check on elemental metals' films. With diffuse faces the main method differed from 16 measured rises in resistivity of thin single-crystal films, of 6 elemental metals and nearly all from one laboratory, by 39% on average (12 too low), where our limit for passing is 50%, and gave about half of the one magnet's. It differed from 12 less certain values by a factor of 1.5 on average. An earlier study of this model missed a stricter limit on more films. Lines are unchecked. No compound has a firm check.", "conventional_cell_by_method": {"r²SCAN": {"a_A": 4.1599}, "PBEsol": {"a_A": 4.1444}, "RPBE": {"a_A": 4.2226}}, "primitive_cell_in_r²SCAN": {"vectors_A": [[4.1599, 0.0, 0.0], [0.0, 4.1599, 0.0], [0.0, 0.0, 4.1599]], "fractional_sites": [["Lu", 0.0, 0.0, 0.0], ["Al", 0.0, 0.5, 0.5], ["Al", 0.5, 0.5, 0.0], ["Al", 0.5, 0.0, 0.5]]}, "largest_difference_from_a_fuller_solution_on_the_Cartesian_axes_at_5_to_20_nm_percent": {"r²SCAN": 0.6, "PBEsol": 0.6, "RPBE": 0.4, "r²SCAN with spin–orbit coupling": 0.5}, "widths_nm": [2, 3, 4, 5, 7, 10, 15, 20, 30, 50], "mean_resistivity_uohm_cm": {"r²SCAN": {"bulk": 6.77, "film": [32.5, 25.0, 21.0, 18.5, 15.4, 13.0, 11.0, 9.94, 8.85, 7.97], "line": [69.5, 49.0, 38.7, 32.4, 25.2, 19.7, 15.3, 13.1, 10.9, 9.16]}, "PBEsol": {"bulk": 7.37, "film": [32.6, 25.2, 21.3, 18.8, 15.8, 13.4, 11.5, 10.4, 9.37, 8.52], "line": [67.6, 47.9, 38.0, 32.0, 25.0, 19.8, 15.6, 13.5, 11.3, 9.66]}, "RPBE": {"bulk": 9.11, "film": [34.9, 27.3, 23.3, 20.7, 17.6, 15.2, 13.2, 12.1, 11.1, 10.2], "line": [69.1, 49.5, 39.6, 33.6, 26.7, 21.4, 17.2, 15.1, 13.0, 11.4]}, "r²SCAN with spin–orbit coupling": {"bulk": 6.94, "film": [32.9, 25.4, 21.3, 18.8, 15.7, 13.2, 11.2, 10.1, 9.03, 8.15], "line": [70.1, 49.5, 39.1, 32.7, 25.5, 19.9, 15.5, 13.3, 11.1, 9.34]}}, "least_and_most_of_the_orientations_tried_in_r²SCAN_uohm_cm": {"film": {"5 nm": [15.4, 22.5], "10 nm": [11.6, 14.9], "20 nm": [9.3, 10.8]}, "line": {"5 nm": [28.1, 39.2], "10 nm": [17.8, 22.8], "20 nm": [12.4, 14.5]}}, "by_top_face_in_r²SCAN_uohm_cm": {"(001), with the current along [100]": {"film": {"5 nm": 18.6, "10 nm": 13.4, "20 nm": 10.2}, "line": {"5 nm": 38.8, "10 nm": 22.6, "20 nm": 14.4}}, "(001), with the current at right angles to [100]": {"film": {"5 nm": 18.6, "10 nm": 13.4, "20 nm": 10.2}, "line": {"5 nm": 38.9, "10 nm": 22.6, "20 nm": 14.4}}, "(110), with the current along [001]": {"film": {"5 nm": 22.5, "10 nm": 14.9, "20 nm": 10.8}, "line": {"5 nm": 39.2, "10 nm": 22.8, "20 nm": 14.5}}, "(110), with the current at right angles to [001]": {"film": {"5 nm": 16.8, "10 nm": 12.1, "20 nm": 9.44}, "line": {"5 nm": 28.1, "10 nm": 17.9, "20 nm": 12.4}}, "(111), with the current along [10-1]": {"film": {"5 nm": 15.4, "10 nm": 11.6, "20 nm": 9.32}, "line": {"5 nm": 28.1, "10 nm": 17.8, "20 nm": 12.4}}, "(111), with the current at right angles to [10-1]": {"film": {"5 nm": 15.4, "10 nm": 11.6, "20 nm": 9.32}, "line": {"5 nm": 32.3, "10 nm": 19.6, "20 nm": 13.1}}}, "mean_resistivity_of_a_10_nm_line": {"range_across_methods_as_percent_of_their_mean": 8.6, "over_copper's_in_the_same_functional": {"r²SCAN": 2.42, "PBEsol": 2.46, "RPBE": 2.47, "r²SCAN with spin–orbit coupling": 2.45}}, "mean_resistivity_of_a_5_nm_line": {"range_across_methods_as_percent_of_their_mean": 5.0, "over_copper's_in_the_same_functional": {"r²SCAN": 2.23, "PBEsol": 2.23, "RPBE": 2.18, "r²SCAN with spin–orbit coupling": 2.26}}, "run_times": ["r²SCAN relaxation of the crystal, with a search for lower electronic states, in the DFT code (4 atoms): 17 s on 16 vCPUs (AMD EPYC).", "PBEsol relaxation of the crystal, with a search for lower electronic states, in the DFT code (4 atoms): 15 s on 32 vCPUs (AMD EPYC).", "RPBE relaxation of the crystal, with a search for lower electronic states, in the DFT code (4 atoms): 17 s on 32 vCPUs (AMD EPYC).", "r²SCAN phonons and phonon-limited resistivity, in the DFT code (4 atoms): 255 s on 32 vCPUs (AMD EPYC).", "PBEsol phonons and phonon-limited resistivity, in the DFT code (4 atoms): 234 s on 32 vCPUs (AMD EPYC).", "RPBE phonons and phonon-limited resistivity, in the DFT code (4 atoms): 129 s on 32 vCPUs (AMD EPYC).", "r²SCAN with spin–orbit coupling phonons and phonon-limited resistivity, in the DFT code (4 atoms): 1,115 s on 32 vCPUs (AMD EPYC)."]}